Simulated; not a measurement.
{"film": "amorphous In–Ga oxide (In:Ga = 1:2)", "defect": "one added H", "method": "Plane-wave PAW DFT in VASP 6.6.1, with the potentials In_d, Ga_d_GW, Zn, O and H, at 450 eV, in a periodic amorphous cell of about 72 metal atoms, made self-consistent at the one k-point (¼, ¼, ¼). Each run begins with a rough one in PBEsol, which in a charged cell gives a BRMIX warning, as it starts from neutral atoms. Every run is a single point at a structure that r²SCAN relaxed in our DFT code, in a cell that a learned potential had quenched. A defect's structure is a minimum from a search about one site. It needn't be the lowest there, nor its charge the stable one. The cell has one defect for about 100 O, and a uniform background cancels any charge. Its O are matched to the perfect film's by the least movement, which also names any vacant site, and a distance from the defect is from the nearest of that site and its H. The O K edge is the absorption of X-rays by one O's 1s electron, in the dipole approximation, as the mean of three polarisations. The cell is made self-consistent, without spin, with a whole 1s electron or half of one taken from that O and from the cell, in the meta-GGA r²SCAN or LAK. With that density held, the empty levels are found at four special k-points. A line's energy is its level, plus the cost in total energy of the whole hole in the same functional, plus one constant for each method, which puts crystalline ZnO's highest peak at 537.6 eV, the median of seven published spectra, which span 1.1 eV. Lines are Gaussians, 1 eV wide at half height, and there are no vibrations or excitations of a second electron. Everything is for 528 to 548 eV. The edge is where the cross-section first reaches 0.25 Mb, the mean energy is weighted by it, and a peak is a maximum that stands out by 3% of the highest. An initial-state shift is the depth of r²SCAN's 1s level with no hole, less the mean in the perfect cell. For that, the levels of the half of the atoms that lie furthest from the defect are aligned with the perfect cell's. The O is the hydroxyl's, or at a vacancy the one within 4 Å whose level the vacancy changes most, up or down. It's compared with the O at the same site of the perfect film. A film's spectrum would be the mean over all its O. The initial-state shifts aren't corrected for the charged defect's periodic images or background. In, Ga and Zn count as bonded to O within 2.65, 2.35 and 2.5 Å, and to H within 2.45, 2.2 and 2.25, and H to O within 1.3.", "film's_making": "The film is modelled by 8 cubic, periodic and stoichiometric cells of 180 atoms, with no surface and no hydrogen of their own. A learned potential cooled each from a melt, at 10 K/ps from 1,900 to 700 K, at no pressure. r²SCAN relaxed the cells to zero pressure, though a cube keeps a shear stress of about 1 GPa, and aged them: it put a vacancy (neutral, and +2) or a proton at each O, or a hydride beside each metal atom, relaxed, undid that and relaxed again, and kept any form that was over 0.04 eV lower with no O–O or metal–metal bond. A wider search can still find lower ones. A sputtered or ALD film isn't made so, and its structure may differ.", "known_errors": "At three sites in r²SCAN with a whole hole, a 3×3×3 mesh in place of the four k-points changed the cross-section by 1% on average, and moved the edge and peaks by at most 0.1 eV, though a faint peak can come or go. No larger cell was tried, and no second code has repeated a spectrum.", "lab_check": "Six measured peaks of crystalline β-Ga₂O₃, In₂O₃ and Mg(OH)₂ were compared with our nearest ones. On the scale that we had fixed beforehand, from the highest peaks of ZnO and MgO, r²SCAN's with a whole hole were 1.0 eV off on average, or 30% of the peaks' spacing, which misses our bar of 15%. That matched different peaks of MgO, so after seeing the spectra we set the scale here on ZnO alone. On it the miss is 0.5 eV (15%) with a whole hole in either functional, which is no fresh test. Half a hole does as well on the oxides, but gives no separate first peak in the hydroxide. The heights weren't checked, and we found no measured spectrum of a film like these or of a defect.", "series": "O K edges: added H atoms in amorphous In–Ga oxide (In:Ga = 1:2)", "cell": {"name": "cell 3, site 164", "atoms_with_no_defect": "In24 Ga48 O108", "side_Å": 12.97, "film's_density_g/cm³": 5.82}, "charge": "+1", "hydrogen_is": "a hydroxyl", "atoms_within_4_Å_of_the_defect_or_described_below,_by_their_numbers_in_this_cell,_xyz_in_Å": "H 180: 0.00 0.00 0.00; O 162: -0.68 0.32 0.67; O 107: 1.17 -0.37 -1.10; Ga 60: 0.59 0.85 2.10; O 125: 1.36 -0.92 1.79; Ga 68: 1.74 -1.70 0.03; In 23: -2.17 0.79 -0.82; O 179: -1.45 -1.13 -1.66; O 164: 1.98 2.08 0.41; Ga 64: -1.23 -2.63 -0.69; O 89: 0.37 -2.97 0.23; In 8: 0.51 0.12 -3.00; O 143: -1.13 1.42 -2.50; In 17: -2.15 -1.02 2.20; In 1: 2.96 0.83 -1.10; O 81: -0.63 0.10 3.40; O 145: -0.14 2.63 2.31; O 177: -2.34 -2.58 0.78; O 93: 3.47 -0.95 0.30; O 86: -2.65 2.42 0.49; O 168: -3.55 -0.01 0.77; O 172: -0.33 3.79 -0.45; Ga 38: -1.28 3.45 1.11; O 104: 2.12 1.63 -2.88; O 82: 2.32 1.29 2.94", "O": "atom 162", "is": "a hydroxyl's O", "neighbours_(and_how_many_O_each_metal_has)": "Ga at 1.98 Å (5 O), In at 2.16 Å (6 O), In at 2.51 Å (7 O); H at 1.002 Å", "from_the_defect_Å": 1.0, "in_the_perfect_film": "Ga at 1.91 Å (5 O), In at 2.07 Å (5 O), In at 2.15 Å (7 O)", "moved_from_there_Å": 0.34, "initial-state_shift_in_r²SCAN_eV": 0.4, "of_which_the_change_from_the_perfect_film_eV": 1.2, "absorption_in_the_perfect_film": {"cross-section_in_Mb_at_every_0.5_eV_from_528_eV": {"r²SCAN, whole hole": "0.00 0.00 0.00 0.00 0.00 0.02 0.07 0.17 0.35 0.64 0.88 0.91 0.76 0.60 0.55 0.61 0.74 0.79 0.71 0.71 0.74 0.74 0.72 0.67 0.63 0.61 0.58 0.57 0.55 0.49 0.39 0.32 0.33 0.32 0.31 0.31 0.33 0.36 0.38 0.39 0.40", "r²SCAN, half a hole": "0.00 0.00 0.00 0.00 0.02 0.06 0.11 0.20 0.36 0.56 0.76 0.91 0.86 0.67 0.60 0.71 0.84 0.84 0.81 0.80 0.85 0.87 0.82 0.75 0.75 0.77 0.76 0.75 0.77 0.69 0.51 0.44 0.41 0.38 0.37 0.38 0.41 0.41 0.41 0.43 0.43", "LAK, whole hole": "0.00 0.00 0.00 0.00 0.00 0.02 0.08 0.17 0.34 0.62 0.85 0.91 0.77 0.61 0.56 0.59 0.69 0.72 0.67 0.69 0.71 0.71 0.68 0.64 0.60 0.59 0.56 0.55 0.54 0.50 0.41 0.33 0.33 0.33 0.30 0.31 0.33 0.36 0.37 0.38 0.39"}, "peaks_in_eV_(and_Mb)": {"r²SCAN, whole hole": "533.3 (0.92), 536.4 (0.79), 538.2 (0.75)", "r²SCAN, half a hole": "533.6 (0.92), 536.2 (0.85), 538.4 (0.87)", "LAK, whole hole": "533.4 (0.92), 536.3 (0.73), 538.2 (0.72)"}, "edge_eV": {"r²SCAN, whole hole": 531.77, "r²SCAN, half a hole": 531.69, "LAK, whole hole": 531.77}, "mean_energy_eV": {"r²SCAN, whole hole": 538.67, "r²SCAN, half a hole": 538.93, "LAK, whole hole": 538.69}}, "absorption_with_the_defect": {"cross-section_in_Mb_at_every_0.5_eV_from_528_eV": {"r²SCAN, whole hole": "0.00 0.00 0.00 0.00 0.00 0.00 0.00 0.00 0.01 0.04 0.11 0.24 0.45 0.59 0.61 0.64 0.72 0.78 0.84 1.01 1.21 1.28 1.27 1.18 1.06 0.96 0.86 0.73 0.61 0.58 0.58 0.51 0.41 0.33 0.29 0.28 0.29 0.31 0.32 0.34 0.35", "r²SCAN, half a hole": "0.00 0.00 0.00 0.00 0.00 0.00 0.00 0.01 0.03 0.07 0.14 0.27 0.44 0.51 0.51 0.57 0.62 0.59 0.64 0.82 0.95 0.96 0.98 1.06 1.11 1.17 1.27 1.23 1.13 1.13 1.05 0.83 0.59 0.44 0.37 0.36 0.36 0.36 0.39 0.41 0.42", "LAK, whole hole": "0.00 0.00 0.00 0.00 0.00 0.00 0.00 0.00 0.01 0.03 0.09 0.20 0.40 0.56 0.60 0.64 0.73 0.81 0.86 0.98 1.16 1.24 1.24 1.17 1.03 0.92 0.83 0.72 0.59 0.54 0.55 0.52 0.44 0.35 0.30 0.28 0.29 0.30 0.31 0.33 0.36"}, "peaks_in_eV_(and_Mb)": {"r²SCAN, whole hole": "538.6 (1.28)", "r²SCAN, half a hole": "541.1 (1.28)", "LAK, whole hole": "538.6 (1.25)"}, "edge_eV": {"r²SCAN, whole hole": 533.53, "r²SCAN, half a hole": 533.43, "LAK, whole hole": 533.63}, "mean_energy_eV": {"r²SCAN, whole hole": 539.66, "r²SCAN, half a hole": 540.35, "LAK, whole hole": 539.7}}, "change_from_the_perfect_film_eV": {"edge": {"r²SCAN, whole hole": 1.76, "r²SCAN, half a hole": 1.74, "LAK, whole hole": 1.86}, "mean energy": {"r²SCAN, whole hole": 0.99, "r²SCAN, half a hole": 1.42, "LAK, whole hole": 1.02}}, "run_times": ["r²SCAN ground state, with core levels and field gradients, in VASP, 2 runs (180 to 181 atoms): 689 to 1,068 s each on 16 vCPUs (AMD EPYC, Intel Xeon).", "r²SCAN single point with a core hole, and its absorption at that density, in VASP, 2 runs (180 to 181 atoms): 2,255 to 2,745 s each on 16 vCPUs (Intel Xeon).", "r²SCAN single point with half a core hole, and its absorption at that density, in VASP, 2 runs (180 to 181 atoms): 2,512 to 3,093 s each on 16 vCPUs (Intel Xeon).", "LAK single point with a core hole, and its absorption at that density, in VASP, 2 runs (180 to 181 atoms): 2,638 to 3,122 s each on 16 vCPUs (AMD EPYC).", "LAK ground state, with core levels and field gradients, in VASP, 2 runs (180 to 181 atoms): 814 to 976 s each on 16 vCPUs (Intel Xeon)."]}